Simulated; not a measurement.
{"formula": "CaAuSb", "space_group": "P6_3mc", "property": "relaxed structure and formation energy", "method": {"name": "r²SCAN", "program": "dft", "known_error": "On compounds other than oxides and halides in our tests, it missed measured formation enthalpies by 0.06 eV per atom and volumes by 1.6% on average. Its competing phases and elements may have used one too. Put on one zero, their energies agreed within 0.13 meV per atom in nine of ten, but about one magnetic run in fifty ended in another state."}, "notes": ["A learned potential took the relaxation's first steps, and DFT finished it. No distortion of lower symmetry was looked for, except any that an order of spins or orbitals brings, so the crystal may be unstable against one.", "The values with spin–orbit coupling rest on a further run, with no atom moved. All the others leave it out.", "The hull is built from a list of measured and predicted phases of these elements, in the same method. Most of those were relaxed by a learned potential and then loosely by DFT, which in a few left the potential's cell as it was.", "In our tests the cohesive energies of 22 transition metals missed by 0.4 eV per atom on average, and a compound carries its elements' errors in proportion.", "The states at the Fermi level are averaged over about 0.1 eV.", "The formation energy is relative to fcc Ca, fcc Au and rhombohedral Sb."], "values": {"formation_energy_eV_per_atom": -0.924, "energy_above_hull_meV_per_atom": 0, "cohesive_energy_eV_per_atom": 3.61, "band_gap_eV": 0.0, "states_at_fermi_level_per_eV_per_atom": 0.02, "unenhanced_sommerfeld_coefficient_mJ_per_K2_per_mol_of_atoms": 0.06, "density_g_per_cm3": 7.9, "volume_Å3_per_atom": 25.13, "magnetic_order": "none", "formation_energy_with_spin_orbit_eV_per_atom": -0.93, "band_gap_with_spin_orbit_eV": 0.0, "states_at_fermi_level_with_spin_orbit_per_eV_per_atom": 0.02, "dimensions_of_bonding": 3, "is_polar": true, "nearest_neighbours_Å": {"Au–Sb": 2.72, "Ca–Au": 3.19}, "neighbours": {"Ca": "6 Au (3 at 3.19 and 3 at 3.54 Å) and 6 Sb (3 at 3.27 and 3 at 3.45 Å)", "Au": "3 Sb at 2.72 Å and 6 Ca (3 at 3.19 and 3 at 3.54 Å)", "Sb": "3 Au at 2.72 Å and 6 Ca (3 at 3.27 and 3 at 3.45 Å)"}, "lowest_mixture_of_other_formulas": [{"formula": "Ca3Au4Sb2", "space_group": "C2/m", "share_of_atoms": 0.75, "formation_energy_eV_per_atom": -0.848, "structure_is_from": "Alexandria"}, {"formula": "CaSb", "space_group": "P-62m", "share_of_atoms": 0.167, "formation_energy_eV_per_atom": -1.098, "structure_is_by_analogy": true}, {"formula": "Sb", "share_of_atoms": 0.083}], "energy_above_that_mixture_meV_per_atom": -105}, "measured": ["Measured at an unlisted temperature, in space group P6_3/mmc: a = 4.606 Å and c = 7.789 Å (Iandelli, Revue de Chimie Minerale 24, 28, 1987; COD 1510062). The relaxed volume is 5.4% larger. The relaxed crystal is less symmetric than the measured one: its cell's shape differs by strains of up to 1.5%, and its atoms are displaced by up to 0.24 Å.", "Measured on CaSbAu (P63/mmc): volume 23.85 Å³/atom (diffraction)."], "structure": {"cell": {"a": 4.652, "c": 8.045}, "sites": [["Ca", "2a", 0, 0, 0], ["Au", "2b", "1/3", "2/3", 0.2132], ["Sb", "2b", "1/3", "2/3", 0.7688]], "relaxed_in": "r²SCAN", "before_relaxation": {"source": "a calculated one from the Materials Cloud three-dimensional crystals database, as copied in the data set Massive Atomic Diversity", "space_group": "P6_3mc", "cell": {"a": 4.645, "c": 7.567}, "sites": [["Ca", "2a", 0, 0, 0], ["Au", "2b", "1/3", "2/3", 0.1916], ["Sb", "2b", "1/3", "2/3", 0.7816]]}}, "notes_on_the_results": {"notes": ["Another structure of this formula, a measured one (COD 1510062) in space group P6_3/mmc, lies 6 meV per atom above the crystal.", "The relaxed crystal is itself among the listed phases, one from OQMD.", "No lower state came from starting with parallel spins.", "It has no gap, as the valence and conduction bands overlap, by at least 0.36 eV.", "With spin–orbit coupling it has no gap, as the valence and conduction bands overlap by at least 0.15 eV. Without it there is none, as they overlap by at least 0.36 eV. The two overlaps come from different k-points, so a change in them needn't all be the coupling's."]}, "run_times": {"relaxation_and_ground_state": ["r²SCAN single point, 5 runs (6 atoms): from 10 s (75 k-points, spin-polarised) to 20 s (320 k-points, spin-polarised, light settings) on 4 vCPUs, summing to 68 s.", "r²SCAN relaxation (6 atoms, 320 k-points, 6 steps): 19 s on 4 vCPUs (AMD EPYC).", "r²SCAN single point with band energies, 3 runs (6 atoms, 405 k-points): from 8 s (bands at 12 k-points) to 22 s (bands at 128 k-points) on 4 vCPUs (AMD EPYC), summing to 41 s.", "r²SCAN single point with band energies (6 atoms, 405 k-points, bands at 385 k-points): 16 s on 16 vCPUs (AMD EPYC).", "r²SCAN single point with density of states (6 atoms, 196 k-points, 1,568-point k-mesh for the density of states): 36 s on 4 vCPUs (Intel Xeon).", "r²SCAN+SOC single point with density of states (6 atoms, 196 k-points, 1,568-point k-mesh for the density of states): 19 s on 16 vCPUs (AMD EPYC).", "r²SCAN+SOC single point with band energies (6 atoms, 196 k-points, bands at 12 k-points): 45 s on 4 vCPUs (Intel Xeon).", "Together these used 23 vCPU-minutes."]}}